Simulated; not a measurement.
{"step": "CH3OH* → CH3* + OH*", "face": "β-Mo₂N(001)", "about": "Part of a network of reactions for the thermal atomic layer deposition of Mo2N on itself. The slab was cut from the crystal at rev-vdW-DF2's lattice (a = 4.244, c = 7.987 Å), and is 10.3 Å thick, with its lowest 67% of atoms held and Mo and N outermost. In rev-vdW-DF2 it had the lowest surface energy of 12 endings with the film's own formula, of 8 low-index faces that aren't polar, each in its smallest cell. In rev-vdW-DF2's tests of this slab with Cl, CO and an adatom, a finer k-mesh than the energies' moved an energy of adsorption by up to 0.03 eV (1.3%), a wider cell (where the site was the same) by 0.01 eV (0.4%), and more held layers by 0.01 eV (0.6%), where the percentages are of those energies' mean size. In rev-vdW-DF2 3.5% of the bulk crystal's phonon modes are imaginary, down to 125i cm⁻¹, so it may distort, though this slab didn't. By that functional's static energies this ending would take up more N wherever the film is stable, so a lone fragment here binds to a face that would probably be partly covered. Vibrations are taken on a rigid slab, so by the reduced mass the stretch of a bond to one of its N, other than H's, can be a quarter or more too low. The film is taken to be this form of the crystal, though it may grow in another, or be amorphous.", "method": "Plane-wave PAW DFT in our DFT code. rev-vdW-DF2 made the structures and vibrations, from starts that learned potentials proposed, and r²SCAN+rVV10, optB88-vdW and RPBE are single points on those structures. optB88-vdW is close kin to rev-vdW-DF2, so their agreement shows little, and RPBE has no dispersion, so it binds large fragments too weakly. A star marks what is adsorbed. Each fragment is alone in its cell on a clean face, where a film that grows is crowded and rough. Energies are electronic, with no zero-point energy unless they say so. The slab is Mo72N36, with its lowest 72 atoms held, in a cell of 1.08 nm² by 27.5 Å, with a dipole correction. Its k-mesh is 2×2 shifted for structures and 3×3 shifted for energies, which are extrapolated from a Gaussian smearing of 0.2 eV. Each energy had a search for lower electronic states. rev-vdW-DF2's also tested for a magnet, and the other methods have spin only where it found one. Wavenumbers are with the slab held still, so by the reduced mass the stretch of a bond to one of its atoms is too low, by up to about half where that atom is much the lighter. Reactants and products are each at their lowest found, and apart, from runs that aren't among those timed here. Free molecules and solids were relaxed in rev-vdW-DF2 too, in cells and meshes of their own, and each method has one cutoff for them and the slab. Atoms count as bonded within 1.22 times the sum of their covalent radii plus 0.1 Å, and hollows of different stacking aren't told apart.", "search": "The learned potential PET-MAD began 18 scans and 40 guesses with the bonds half made, and refined the lowest, which it also tried at 24 other places. Another learned potential climbed from 32 copies of the lowest tops. DFT tried 4 of the lowest paths, and a lower one may exist. Moves between sites and conformers are taken to be faster than the step. One calculator jumped between all these structures, which is the likely cause of any warning on its trajectory's energy.", "known_errors": ["Against 15 barriers of small molecules on Ru, Rh, Ir and NiAl, derived from measurements (three are those of functionals that match molecular beams, one of them RPBE), the mean absolute error was 0.41 eV (46% of the mean size) in rev-vdW-DF2, 0.50 (55%) in r²SCAN+rVV10, 0.35 (39%) in optB88-vdW and 0.16 (18%) in RPBE. On average rev-vdW-DF2 put the 7 from the gas 0.56 eV (77%) too low, the 5 splittings on the surface 0.29 eV (31%) too low and the 3 recombinations 0.28 eV (22%) too high. In rev-vdW-DF2, 29 differences between them of over 0.2 eV (0.87 on average) were 58% off, and 86% had the right sign. So rev-vdW-DF2 missed our pass mark (0.2 eV and 25%, with differences under 50% off and 85% right in sign). RPBE met it. Trends between faces are barely tested. No measured case had a halogen, a precursor or a large ligand, or was on Mo or a silicide.", "A random 162 steps were searched again on PET-MAD alone, about three times as hard and from another seed. In rev-vdW-DF2 its top was over 0.1 eV lower (about 14% of a typical barrier) in 24, and that much higher in 11. Only 10 of the lower ones were converged saddles that lead to the products, and those were at most 0.5 eV lower.", "As a test of the program alone, VASP made r²SCAN+rVV10 single points on the same structures for 1099 steps of smaller fragments without spin. Its barriers differed from our DFT code's by a mean 0.004 eV (0.6% of their mean size), and by at most 0.03."], "outcome": "The top is a saddle that was converged on DFT's forces, with a negative curvature along its mode. DFT relaxations from its two sides gave the structures before and after it. Those could stop at 0.05 eV/Å, so either may be a shelf and no true minimum.", "top_above_the_reactants_eV": {"rev-vdW-DF2": 1.29, "r²SCAN+rVV10": 1.2, "optB88-vdW": 1.26, "RPBE": 1.4, "range": "0.20 eV, 16% of their mean size (0.09 eV without RPBE)"}, "top_above_the_free_molecule_eV": {"rev-vdW-DF2": 0.3, "r²SCAN+rVV10": 0.1, "optB88-vdW": 0.23, "RPBE": 1.07, "range": "0.97 eV, 228% of their mean size (0.20 eV without RPBE)", "signs": "agree"}, "reaction_energy_eV": {"rev-vdW-DF2": -1.01, "r²SCAN+rVV10": -1.14, "optB88-vdW": -1.01, "RPBE": -0.76, "range": "0.38 eV, 39% of their mean size (0.13 eV without RPBE)", "signs": "agree"}, "rates": {"about": "By transition-state theory, at kT/h over the highest in free energy of the top and the two sides, with no tunnelling, diffusion or count of equivalent paths. Where two fragments meet, a constant is per site, and is to be multiplied by both coverages. The adsorbate's atoms vibrate harmonically on a rigid slab, with imaginary modes and those under 50 cm⁻¹ raised to that, which understates the entropy of what is loosely bound.", "°C": [200, 300, 400], "forward": {"rev-vdW-DF2_zero_point_change_to_the_top_eV": -0.16, "rev-vdW-DF2_prefactor_over_the_top_at_300_°C_per_s": "3.2e+12", "log10_rate_constant_per_s": {"rev-vdW-DF2": [0.4, 2.6, 4.2], "r²SCAN+rVV10": [1.3, 3.4, 4.8], "optB88-vdW": [0.7, 2.9, 4.4], "RPBE": [-0.8, 1.6, 3.3], "range": [2.1, 1.8, 1.5], "range_without_RPBE": [0.9, 0.8, 0.6]}}, "backward": {"rev-vdW-DF2_zero_point_change_to_the_top_eV": -0.02, "rev-vdW-DF2_prefactor_over_the_top_at_300_°C_per_s": "2.6e+13", "log10_rate_constant_per_s": {"rev-vdW-DF2": [-11.0, -6.7, -3.6], "r²SCAN+rVV10": [-11.4, -7.0, -3.9], "optB88-vdW": [-10.6, -6.4, -3.4], "RPBE": [-9.5, -5.5, -2.6], "range": [1.9, 1.5, 1.3], "range_without_RPBE": [0.8, 0.6, 0.5]}}, "from_the_gas": {"about": "Of an ideal gas that is trapped at every collision, and then either leaves or takes this step, on 15 sites a nm².", "collisions_per_site_and_s_at_10_Pa": [14000.0, 13000.0, 12000.0], "log10_chance_per_collision": {"rev-vdW-DF2": [-6.0, -5.5, -5.0], "r²SCAN+rVV10": [-3.9, -3.7, -3.5], "optB88-vdW": [-5.3, -4.8, -4.5], "RPBE": [-14.2, -12.2, -10.8], "range": [10.3, 8.5, 7.3], "range_without_RPBE": [2.1, 1.8, 1.5]}}}, "in_rev-vdW-DF2": {"apart": {"CH3OH*": "O to 1 Mo", "CH3*": "C to 2 Mo; H to 1 Mo", "OH*": "O to 2 Mo"}, "along_the_path": {"before": {"eV_against_the_top_on_the_structures_mesh": -1.3, "parting_C1–O5_Å": 1.45, "bonded": "O to 1 Mo"}, "top": {"eV_against_the_top_on_the_structures_mesh": 0.0, "parting_C1–O5_Å": 2.07, "bonded": "O to 1 Mo"}, "after": {"eV_against_the_top_on_the_structures_mesh": -2.23, "parting_C1–O5_Å": 3.23, "bonded": "C to 1 Mo; O to 1 Mo"}}, "at_the_top": {"bonds_to_the_slab_Å": {"O5–Mo(s)": [2.07]}, "own_bonds_Å": {"C1–H2": 1.08, "C1–H3": 1.09, "C1–H4": 1.1, "O5–H6": 0.98}, "bader_charge_e": -0.41, "bader_charges_e": {"C1": -0.09, "H2": 0.08, "H3": 0.05, "H4": 0.02, "O5": -1.01, "H6": 0.53}, "work_function_eV": {"clean": 4.15, "with_it": 3.92}, "d_band_centre_of_the_bonded_atoms_when_clean_eV": -0.35, "moment_of_the_cell_μB": 0.36, "largest_move_of_a_slab_atom_Å": 0.1, "wavenumbers_cm-1": "502i 73 128 170 212 260 396 503 565 686 757 789 1339 1377 2853 3078 3192 3602", "structure_Å": "C1 0.00 0.00 2.29; H2 0.05 1.05 2.02; H3 0.25 -0.25 3.33; H4 0.05 -0.84 1.58; O5 -2.02 0.13 1.86; H6 -2.44 -0.64 2.30; Mo(s) -2.18 0.10 -0.20"}}, "notes": ["No barrier was sought between the gas and its adsorbed state."], "doubts": ["Some of these results are doubtful; see the notes after them."], "notes_on_the_results": {"doubts": ["The top has a moment in r²SCAN+rVV10 that differs from rev-vdW-DF2's by over 2 μB, so that energy may include the slab's own magnetism."]}, "run_times": ["a search for a fragment's poses with the learned potential PET-MAD (114 atoms): 260 s on 16 vCPUs (AMD EPYC).", "a search for a step's saddles with the learned potential PET-MAD (114 atoms): 2,424 s on 16 vCPUs (AMD EPYC).", "rev-vdW-DF2 search for a saddle and its ends in our DFT code, with the learned potential PET-MAD choosing the steps, 2 runs (114 atoms): 2,997 to 16,687 s each on 16 vCPUs (Intel Xeon).", "rev-vdW-DF2 relaxation of a slab in our DFT code (108 atoms): 56 s on 16 vCPUs (AMD EPYC).", "rev-vdW-DF2 single point on a slab in our DFT code, with a search for lower electronic states, 3 runs (108 to 114 atoms): 31 to 1,487 s each on 16 vCPUs (AMD EPYC, Intel Xeon).", "r²SCAN+rVV10 single point on a slab in our DFT code, with a search for lower electronic states (108 atoms): 227 s on 16 vCPUs (AMD EPYC).", "optB88-vdW single point on a slab in our DFT code, with a search for lower electronic states (108 atoms): 95 s on 16 vCPUs (Intel Xeon).", "RPBE single point on a slab in our DFT code, with a search for lower electronic states (108 atoms): 122 s on 16 vCPUs (Intel Xeon).", "searches for saddles and their ends with a learned potential, and not DFT (114 atoms): 27 s on one shared H100.", "r²SCAN+rVV10 single point on a slab in our DFT code, with a search for lower electronic states (114 atoms): 2,239 s on 32 vCPUs (AMD EPYC).", "optB88-vdW single point on a slab in our DFT code, with a search for lower electronic states (114 atoms): 1,626 s on 32 vCPUs (Intel Xeon).", "RPBE single point on a slab in our DFT code, with a search for lower electronic states (114 atoms): 797 s on 32 vCPUs (Intel Xeon).", "rev-vdW-DF2 force constants of an adsorbate by finite differences in our DFT code (114 atoms): 2,450 s on 16 vCPUs (Intel Xeon)."]}